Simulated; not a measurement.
{"formula": "La12Pd5In", "space_group": "Immm", "property": "relaxed structure and formation energy", "method": {"name": "r²SCAN", "program": "dft", "known_error": "On alloys and other crystals with few anions or none in our tests, it missed measured formation enthalpies by 0.05 eV per atom and volumes by 1.5% on average. Its competing phases and elements may have used any of our builds. Put on one zero, their energies agreed within 0.13 meV per atom in nine of ten, but about one magnetic run in fifty ended in another state."}, "notes": ["A learned potential took the relaxation's first steps, and DFT finished it. No distortion of lower symmetry was looked for, except any that an order of spins or orbitals brings, so the crystal may be unstable against one.", "The hull is built from a list of measured and predicted phases of these elements, in the same method. Most of those were relaxed by a learned potential and then loosely by DFT, which in a few left the potential's cell as it was.", "In our tests the cohesive energies of 22 transition metals missed by 0.4 eV per atom on average, and a compound carries its elements' errors in proportion.", "The states at the Fermi level are averaged over about 0.1 eV.", "A label such as La1 counts that element's sites, in the structure's order.", "The formation energy is relative to double hcp La, fcc Pd (ferromagnetic in r²SCAN, unlike the real metal; the moments lower that metal by about 10 meV per Pd atom) and tetragonal In.", "Our list of phases has no other structure of this formula, so none was compared."], "values": {"formation_energy_eV_per_atom": -0.554, "energy_above_hull_meV_per_atom": 17, "cohesive_energy_eV_per_atom": 4.45, "band_gap_eV": 0.0, "states_at_fermi_level_per_eV_per_atom": 0.91, "unenhanced_sommerfeld_coefficient_mJ_per_K2_per_mol_of_atoms": 2.15, "density_g_per_cm3": 6.89, "volume_Å3_per_atom": 30.98, "magnetic_order": "none", "dimensions_of_bonding": 3, "is_polar": false, "nearest_neighbours_Å": {"La–Pd": 2.86, "La–In": 3.55}, "neighbours": {"La1": "3 Pd (1 at 2.90, 1 at 3.00 and 1 at 3.66 Å, the nearest two 78° apart), 1 In at 3.66 Å and 9 La at 3.74 to 3.97 Å", "La2": "3 Pd (1 at 2.86 and 2 at 3.08 Å), 1 In at 3.55 Å and 10 La at 3.74 to 3.99 Å", "La3": "4 Pd (2 at 3.09, 1 at 3.48 and 1 at 3.49 Å, the nearest two 55° apart), 10 La at 3.70 to 4.04 Å and 1 In at 3.90 Å", "Pd1": "8 La (4 at 3.00 and 4 at 3.48 Å)", "Pd2": "8 La (2 at 2.90, 4 at 3.08 and 2 at 3.49 Å) and 1 Pd at 2.96 Å", "Pd3": "8 La (2 at 2.86, 4 at 3.09 and 2 at 3.66 Å) and 1 Pd at 2.87 Å", "In": "12 La (4 at 3.55, 4 at 3.66 and 4 at 3.90 Å) [icosahedron]"}, "lowest_mixture_of_other_formulas": [{"formula": "La7Pd3", "space_group": "P6_3mc", "share_of_atoms": 0.741, "formation_energy_eV_per_atom": -0.534, "structure_is_from": "the Materials Project"}, {"formula": "La5In3", "space_group": "I4/mcm", "share_of_atoms": 0.148, "formation_energy_eV_per_atom": -0.547, "structure_is_by_analogy": true}, {"formula": "LaPd", "space_group": "Cmcm", "share_of_atoms": 0.111, "formation_energy_eV_per_atom": -0.844, "structure_is_from": "the Materials Project"}], "energy_above_that_mixture_meV_per_atom": 17}, "structure": {"cell": {"a": 9.947, "b": 10.378, "c": 10.804}, "sites": [["La", "8l", 0, 0.186, 0.2122], ["La", "8m", 0.3037, 0, 0.3268], ["La", "8n", 0.2967, 0.1784, 0], ["Pd", "2a", 0, 0, 0], ["Pd", "4g", 0, 0.3574, 0], ["Pd", "4j", 0.5, 0, 0.1329], ["In", "2c", 0.5, 0.5, 0]], "relaxed_in": "r²SCAN", "before_relaxation": {"source": "a calculated one from the Alexandria database", "space_group": "Immm", "cell": {"a": 9.893, "b": 10.29, "c": 10.856}, "sites": [["La", "8l", 0, 0.1857, 0.2212], ["La", "8m", 0.3032, 0, 0.3274], ["La", "8n", 0.2904, 0.1775, 0], ["Pd", "2a", 0, 0, 0], ["Pd", "4g", 0, 0.3535, 0], ["Pd", "4j", 0.5, 0, 0.1319], ["In", "2c", 0.5, 0.5, 0]]}}, "notes_on_the_results": {"notes": ["The relaxed crystal is itself among the listed phases, one from Alexandria.", "No lower state came from starting with parallel or opposed spins."]}, "run_times": {"relaxation_and_ground_state": ["The learned potential PET-MAD, first guess at the structure, which DFT may not use (18 atoms): 12 s on 4 vCPUs (Intel Xeon).", "r²SCAN single point, 2 runs (18 atoms): 28 s (72 k-points, light settings) and 57 s (3×3×3 k-mesh, spin-polarised) on 4 vCPUs (AMD EPYC).", "r²SCAN single point, 19 runs (18 atoms): from 13 s to 62 s (both of those: 72 k-points, spin-polarised, light settings) on 16 vCPUs (AMD EPYC), summing to 8.1 min.", "r²SCAN relaxation (18 atoms, 72 k-points, 5 steps): 21 s on 16 vCPUs (AMD EPYC).", "r²SCAN single point with band energies (18 atoms, 96 k-points, bands at 90 k-points): 45 s on 16 vCPUs (AMD EPYC).", "Together these used 2.5 vCPU-hours."]}}